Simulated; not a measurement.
{"formula": "TlYMo2O8", "space_group": "P-3m1", "property": "refractive index and optical absorption", "method": {"name": "r²SCAN by independent particles, moved to HSE06's gap, without excitons, local fields, phonons or spin–orbit coupling", "program": "dft", "known_error": "In our tests on 54 crystals with direct gaps over 1.2 eV, it missed the refractive index measured below the gap by 3% on average, while Abbe numbers were about a quarter too high, and absorption near the edge was often only half the measured."}, "notes": ["If p, d or f levels of Tl form a band edge, spin–orbit coupling mixes them, which can shrink the spread between polarisations.", "The onsets share the error of HSE06's gap. In our tests on 35 oxides of early transition metals to which it gave over 4 eV, HSE06's gap was always wider than the measured one, mostly an edge of absorption, by 1.0 eV on average.", "The remaining notes are on the crystal's structure and ground state.", "In a wide-gap oxide of Ti, V, Nb, Ta, Mo or W, the gap in r²SCAN is typically 0 to 15% below the measured edge of absorption, by our tests."], "caution": "The crystal's structure or ground state is in some doubt; see the notes after the results.", "structure": {"cell": {"a": 5.976, "c": 7.553}, "sites": [["Tl", "1a", 0, 0, 0], ["Y", "1b", 0, 0, 0.5], ["Mo", "2d", "1/3", "2/3", 0.2399], ["O", "2d", "1/3", "2/3", 1.0122], ["O", "6i", 0.1705, 0.8295, 0.3167]], "relaxed_in": "r²SCAN", "starting_structure": "a calculated one from the Open Quantum Materials Database"}, "values": {"refractive_index_at_long_wavelengths": 1.88, "electronic_permittivity": 3.55, "refractive_index_at_589_nm": 1.93, "refractive_index_at_589_nm_by_polarisation": {"across c": 1.92, "along c": 1.96}, "birefringence_at_long_wavelengths": 0.042, "birefringence_at_589_nm": 0.041, "abbe_number": 27, "onset_of_direct_absorption_at_1_per_μm_eV": 5.1, "onset_above_band_gap_eV": 0.03, "onset_of_direct_absorption_at_10_per_μm_eV": 5.45, "direct_absorption_at_589_nm_per_μm": 0, "efficiency_of_an_ideal_solar_cell_0.5_μm_thick_by_direct_absorption_percent": 0.0}, "ground_state": {"method": "r²SCAN", "program": "dft", "energy_above_hull_meV_per_atom": 20, "magnetic_order": "none"}, "notes_on_the_results": {"notes": ["Every transition is moved up by 0.85 eV, which makes the least direct gap 5.07 eV, as in HSE06. That is also its band gap.", "The transition across r²SCAN's least direct gap, at A, is allowed: its Kane energy 2|p|²/m is 1.18 eV, as a mean over polarisations (1.8 across c and 0.00 along c). That is summed over the 2 transitions within about 0.03 eV of the lowest.", "Some polarisation reaches 1 per μm at 5.09 eV, and at 5.40 eV all of them do, a spread of 0.31 eV. By axis, it is first reached at 5.09 eV across c and 5.40 eV along c.", "Up to 12 eV, the mean ε₂, smoothed by 0.1 eV, has peaks of 6.6 at 6.0 eV, 5.8 at 8.4 eV and 5.9 at 8.9 eV.", "The remaining notes are on the crystal's structure and ground state.", "The crystal lies 20 meV per atom above another structure of this formula, one built by analogy with a form of TlNdMo₂O₈, in space group P4/nnc."]}, "run_times": {"this_property": ["HSE06 single point with band energies (12 atoms, 36 k-points, bands at 3 k-points): 28 s on 16 vCPUs (Intel Xeon).", "r²SCAN single point with independent-particle optics (12 atoms, 100 k-points, 111 bands, k·p interpolation between the k-points): 77 s on 4 vCPUs (Intel Xeon).", "r²SCAN single point with independent-particle optics (12 atoms, 100 k-points, 1 k-point for the optics, 40 empty bands): 12 s on 4 vCPUs (Intel Xeon).", "Together these used 13 vCPU-minutes."]}}